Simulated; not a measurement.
{"formula": "ZrAl7", "space_group": "Fm-3m", "property": "Bader charges", "method": {"name": "r²SCAN, with Bader's analysis of the density", "program": "our DFT code", "known_error": "In our tests on over 100 crystals, our DFT code's and VASP's mean charges of an element differed by 0.01 e in the median, and by about 0.3 e at most, in perchlorates, where our DFT code's match a calculation with all the electrons."}, "notes": ["Sites are numbered by element in the order of the structure's list, and are given only where an element's atoms differ by 0.05 e or more.", "A Bader charge is not an oxidation state: in a salt it's usually smaller, and in an alloy it also counts how the atoms share the space.", "Our own script averages the atoms' charges, and gives any maximum of the density on a bond between two like atoms of a non-metal or metalloid to those atoms.", "Electrons between the atoms, as in an electride, count as an atom's unless the density has a maximum there."], "values": {"mean_charges_e": {"Zr": 0.86, "Al": -0.12}, "charges_of_unlike_sites_e": {"Al1": 0.02, "Al2": -0.15}, "mean_basin_volumes_Å3": {"Zr": 16.2, "Al": 16.9}}, "structure": {"cell": {"a": 8.134}, "sites": [["Zr", "4a", 0, 0, 0], ["Al", "4b", 0.5, 0.5, 0.5], ["Al", "24d", 0, 0.25, 0.25]], "relaxed_in": "r²SCAN", "starting_structure": "a calculated one from the Alexandria database"}, "ground_state": {"method": "r²SCAN", "program": "our DFT code", "energy_above_hull_meV_per_atom": 88, "magnetic_order": "none"}, "run_times": {"this_property": ["Our DFT code, r²SCAN single point with Bader charges (8 atoms, 9×9×9 k-mesh): 7 s on 4 vCPUs (Intel Xeon)."]}}